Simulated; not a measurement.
{"formula": "Ni3CuSi6", "space_group": "R-3m", "property": "electric field gradients and quadrupole couplings", "method": {"name": "r²SCAN", "program": "our DFT code", "known_error": "In our tests on 74 crystals, 83 quadrupole couplings of various elements lay typically 10% from the measured ones, and within 25% four times in five, though small ones can be far off."}, "notes": ["The gradients are for atoms at rest. Vzz is the tensor's principal value of largest size. A coupling is the size of eQVzz/h, for the isotope's tabulated quadrupole moment Q (Stone, IAEA, INDC(NDS)-0833, 2021). A site's number counts its element's sites in the structure's order."], "caution": "Some of these results are doubtful; see the notes after them.", "structure": {"cell": {"a": 3.722, "c": 32.752}, "sites": [["Ni", "3a", 0, 0, 0], ["Ni", "6c", 0, 0, 0.4277], ["Cu", "3b", 0, 0, 0.5], ["Si", "6c", 0, 0, 0.0719], ["Si", "6c", 0, 0, 0.2093], ["Si", "6c", 0, 0, 0.3585]], "relaxed_in": "r²SCAN", "starting_structure": "a guess, made by putting other elements into another crystal's structure, and relaxing or resizing it with learned potentials"}, "values": {"sites": {"Ni1": {"Vzz_1e21_V_per_m2": 0.23, "asymmetry": 0.0, "isotope": "61Ni", "quadrupole_coupling_size_MHz": 0.896, "highest_NQR_line_MHz": 0.448}, "Ni2": {"Vzz_1e21_V_per_m2": 0.68, "asymmetry": 0.0, "isotope": "61Ni", "quadrupole_coupling_size_MHz": 2.67, "highest_NQR_line_MHz": 1.33}, "Cu": {"Vzz_1e21_V_per_m2": -6.24, "asymmetry": 0.0, "Vzz_axis": "along c (towards a neighbouring Ni)", "isotope": "63Cu", "quadrupole_coupling_size_MHz": 33.2, "highest_NQR_line_MHz": 16.6}, "Si1": {"Vzz_1e21_V_per_m2": 1.11, "asymmetry": 0.0}, "Si2": {"Vzz_1e21_V_per_m2": 2.79, "asymmetry": 0.0}, "Si3": {"Vzz_1e21_V_per_m2": -0.13, "asymmetry": 0.0}}}, "ground_state": {"method": "r²SCAN", "program": "our DFT code", "energy_above_hull_meV_per_atom": 12, "magnetic_order": "none"}, "notes_on_the_results": {"notes": ["By Löwdin's projections, Cu's d orbitals hold 9.67 electrons, and dxy + dx²−y² − (dxz + dyz)/2 − dz² is +0.01, with z along the axis of Vzz. These counts move charge from anions to cations, so they compare only between sites with like neighbours, and to about 0.03 electron. A positive imbalance makes Vzz more positive, but uneven p orbitals, which aren't counted, often outweigh it.", "The gradient at Ni1 and Ni2 is less sure than the known error says. In our repeats of gradients over 0.3 × 10²¹ V/m² that passed our other checks, our DFT code's and VASP's sizes differed by over a quarter at 17 of 48 sites of Ni and 12 of 44 of Ir, against 4% of all others.", "At Ni1, Ni2, Si1, Si2 and Si3, a coarser mesh of k-points may change the gradient by up to a quarter, or by 0.04 × 10²¹ V/m² where it is small."]}, "run_times": {"this_property": ["Our DFT code, r²SCAN single point with electric field gradients, 2 runs (10 atoms): 12 s (1,568 k-points) and 17 s (3,456 k-points) on 16 vCPUs (AMD EPYC).", "Our DFT code, r²SCAN single point (10 atoms, 784 k-points): 26 s on 4 vCPUs (AMD EPYC).", "Together these used 9.5 vCPU-minutes."]}}